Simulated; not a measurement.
{"material": "amorphous SiO₂/largely crystalline HfO₂ with an oxide layer of 75% Mg and 25% V", "family": "dipole layers between amorphous silica and largely crystalline hafnia", "design": {"dopant": "V", "codopant": "Mg", "share": 75}, "added_cations_1e14_per_cm2": {"Mg": 5.44, "V": 1.81}, "method": "Learned potentials made this structure. NEP89 quenched the two films, and PET-MAD relaxed them, and then, with every mass set to 25 u, melted the middle of the stack at 5000 K, held it at 3200 K for 4.5 ps, cooled it to 1400 K in 9 ps and then to 100 K, and relaxed it. r²SCAN at 500 eV (PAW, Γ point, dipole correction) then relaxed it for up to 12 steps, towards 0.12 eV/Å. Atoms tagged 0 stayed where the potentials put them, and those tagged 2 moved as one body. The undoped stacks' and crystalline oxides' values were calculated beforehand in the DFT code, with the same PAW files. A threshold shift is the vacuum step of a blank, which is the same stack with a layer of HfO₂, less this stack's.", "check_against_measurements": "This method missed its check: for six elements, differences between mean shifts were 0.32 V off, where 0.25 was allowed and predicting no change gives 0.44. That supports a large change's direction, and not its size. The other quantities are unchecked. No measured shift was compared for V.", "limits": "There is no silicon channel, gate metal or fixed charge, and the layer was put at the interface by hand. The potentials have no explicit long-range electrostatics. PET-MAD's energies favour large dipoles more than r²SCAN's do, so it probably exaggerates differences between layers. The slab's free faces can set its gap. The melt's height is fixed by an assumed volume for each oxide, which the added thickness mostly repeats.", "note": "This is one small glass. Its step scatters from glass to glass by 0.6 to 1.2 V, depending on the layer, so only the mean of many is a prediction. A state's shares are as the DFT code divides it among the atoms, and another division would give other shares.", "zero_of_the_shifts": "The blank only adds HfO₂ to HfO₂, which should shift nothing, yet its vacuum step lies 0.26 ± 0.05 V from that of the stack with no layer, for an unknown cause. So the zero of these shifts is unsure by about that much, and those from the blank were mostly more negative than the measured ones.", "threshold_shift_of_all_cells_V": {"mean": -0.298, "standard_error": 0.081, "cells": 127, "mean_from_the_stack_with_no_layer": -0.029}, "r2SCAN": {"vacuum_step_hafnia_less_silica_eV": -0.645, "slab_gap_eV": 2.661, "highest_filled_state_shares": {"Si": 0.01, "O": 0.94, "Hf": 0.02, "Mg": 0.01, "V": 0.02}, "lowest_empty_state_shares": {"Si": 0.01, "O": 0.27, "Hf": 0.0, "Mg": 0.01, "V": 0.7}, "threshold_shift_V": 0.024, "largest_force_left_eV_per_angstrom": 0.076, "dopants": {"Mg": {"effective_coordination_number": 4.18, "oxygen_bond_angstrom": 2.04, "share_of_its_oxygens_on_Si": 0.55, "share_of_its_oxygens_on_Hf": 0.35}, "V": {"effective_coordination_number": 3.83, "oxygen_bond_angstrom": 1.715, "share_of_its_oxygens_on_Si": 0.38, "share_of_its_oxygens_on_Hf": 0.12}}, "Si_O_Si_bridges": 39, "oxygens_on_one_Si": 19, "O_O_bonds": 0}, "structure_from_the_learned_potentials": {"cell_angstrom": [10.5, 10.5, 29.0], "elements": "Si O O Si Si O O O O Si O O O Si O Si O Si O O O O Si O Si Si Si Si O O Si O O O Si Si Si Si O O O O Si O O O Si O O O O O O O O Si O O O O O O O O O Si O Si O Si O Si O O O Hf O O Hf O Hf Hf Hf O O Hf Hf O Hf O O O Hf O Hf O O O O O Hf Hf O O Hf O Hf O O O O O O Hf Hf O O Hf O O O O O Hf O Hf O O O Hf O Hf O O O Hf Hf O O Hf O O O O O Mg O Mg V V O O Mg Mg O O O O O Mg O O Mg", "tags": "0111101011101010110111000111001100110100100001010011111111011110001000012122112121212112222112111121222122111121111221221211222222122112121121211111111111111111111", "positions_angstrom": [[6.169, 8.598, 8.734], [7.653, 5.153, 14.226], [9.866, 3.176, 10.039], [7.241, 0.622, 10.979], [7.576, 5.698, 12.726], [3.147, 6.063, 6.975], [1.825, 7.754, 11.407], [7.966, 6.501, 6.231], [5.385, 8.295, 10.157], [9.734, 7.786, 16.736], [6.619, 10.311, 14.498], [3.481, 0.656, 8.394], [4.315, 4.797, 13.546], [1.668, 5.991, 7.665], [6.17, 5.296, 11.938], [1.436, 3.488, 6.366], [10.235, 7.717, 13.052], [6.496, 8.003, 11.553], [7.749, 8.847, 8.925], [10.375, 0.798, 17.567], [3.428, 0.169, 11.352], [9.899, 8.4, 10.524], [9.06, 3.06, 6.711], [9.16, 4.525, 7.356], [2.323, 1.757, 8.582], [9.987, 4.18, 11.355], [4.716, 3.177, 13.707], [1.958, 6.217, 10.719], [2.502, 4.258, 5.353], [5.231, 5.897, 5.575], [8.668, 7.757, 9.683], [8.75, 5.172, 11.72], [0.892, 1.212, 9.104], [1.892, 6.64, 9.145], [4.67, 5.804, 12.3], [2.769, 2.343, 16.141], [6.396, 6.218, 6.719], [5.43, 4.809, 18.312], [6.425, 4.864, 7.656], [9.197, 1.808, 7.745], [0.367, 1.439, 14.551], [5.918, 7.503, 7.574], [6.14, 3.351, 7.079], [2.119, 2.193, 7.03], [5.834, 2.175, 8.148], [2.936, 2.48, 9.96], [3.899, 4.96, 6.002], [4.952, 7.484, 12.346], [10.445, 3.09, 5.771], [4.702, 3.563, 6.33], [3.94, 5.579, 18.374], [0.758, 10.019, 12.333], [0.772, 5.196, 11.048], [10.206, 3.311, 12.669], [3.436, 5.726, 11.205], [3.168, 1.744, 11.499], [4.421, 2.517, 12.262], [7.506, 7.091, 10.581], [7.493, 2.953, 6.196], [3.715, 2.56, 14.848], [8.89, 0.176, 13.511], [5.829, 1.001, 10.264], [0.317, 3.275, 18.172], [9.209, 6.753, 8.563], [0.376, 6.528, 6.744], [5.028, 0.92, 8.813], [8.74, 0.844, 10.171], [9.854, 1.72, 9.227], [5.696, 10.062, 8.313], [9.309, 6.097, 7.114], [1.32, 4.409, 7.725], [0.382, 8.581, 11.802], [7.312, 10.068, 21.83], [3.888, 0.55, 18.09], [2.058, 2.333, 23.595], [5.562, 3.704, 22.12], [2.227, 3.435, 20.026], [8.984, 8.983, 15.975], [3.814, 6.288, 23.223], [9.15, 6.044, 19.911], [2.062, 3.703, 22.122], [5.558, 9.982, 18.512], [9.061, 8.954, 22.123], [6.869, 0.868, 17.81], [5.564, 5.142, 23.646], [7.246, 2.095, 19.386], [0.283, 7.282, 19.548], [7.31, 7.542, 21.638], [0.314, 6.289, 23.223], [0.309, 7.541, 21.638], [9.062, 7.584, 23.596], [2.06, 6.169, 19.881], [2.106, 10.001, 18.004], [5.564, 10.393, 23.645], [2.061, 4.622, 18.456], [7.175, 8.853, 18.108], [9.205, 8.628, 20.003], [9.06, 3.37, 20.008], [2.059, 7.583, 23.598], [8.742, 6.826, 17.611], [2.061, 8.953, 22.124], [7.314, 6.289, 23.222], [3.806, 7.541, 21.639], [5.516, 0.94, 19.975], [0.312, 1.04, 23.22], [0.312, 10.067, 21.832], [0.002, 1.804, 19.542], [6.363, 5.904, 19.038], [1.524, 3.367, 15.799], [10.469, 6.811, 15.642], [0.308, 2.291, 21.636], [9.304, 4.179, 16.236], [0.524, 5.786, 18.041], [9.244, 4.715, 18.324], [7.582, 7.453, 19.46], [9.062, 10.392, 23.646], [3.805, 2.291, 21.637], [7.334, 3.854, 15.735], [0.314, 4.818, 21.833], [2.062, 10.392, 23.647], [1.864, 0.872, 19.474], [5.559, 2.334, 23.591], [6.183, 2.841, 14.299], [3.671, 7.388, 19.526], [2.065, 5.141, 23.647], [3.812, 1.04, 23.221], [9.059, 2.334, 23.592], [3.812, 4.818, 21.832], [5.56, 7.584, 23.594], [9.062, 3.705, 22.12], [7.275, 1.61, 12.26], [7.313, 1.041, 23.219], [3.811, 10.067, 21.833], [8.796, 0.827, 19.583], [3.722, 8.626, 17.945], [5.561, 8.955, 22.122], [3.74, 1.986, 19.488], [7.307, 2.293, 21.635], [5.324, 3.512, 19.422], [10.216, 2.303, 16.174], [9.063, 5.143, 23.646], [7.637, 3.475, 17.927], [7.313, 4.82, 21.83], [5.484, 8.508, 20.007], [2.034, 8.714, 19.879], [8.212, 8.871, 14.145], [2.316, 0.747, 16.187], [3.706, 8.819, 11.263], [0.944, 7.118, 14.265], [7.525, 1.07, 13.979], [7.077, 9.568, 11.597], [5.708, 4.544, 16.75], [10.455, 1.331, 12.631], [1.597, 10.454, 14.315], [8.266, 1.971, 15.421], [1.922, 2.06, 12.471], [3.231, 2.961, 17.607], [7.405, 7.388, 12.942], [0.416, 8.471, 17.725], [8.582, 10.255, 17.721], [1.628, 5.685, 13.785], [1.942, 8.458, 14.525], [1.374, 3.555, 13.742]]}, "structure_after_r2SCAN": {"cell_angstrom": [10.5, 10.5, 29.0], "elements": "Si O O Si Si O O O O Si O O O Si O Si O Si O O O O Si O Si Si Si Si O O Si O O O Si Si Si Si O O O O Si O O O Si O O O O O O O O Si O O O O O O O O O Si O Si O Si O Si O O O Hf O O Hf O Hf Hf Hf O O Hf Hf O Hf O O O Hf O Hf O O O O O Hf Hf O O Hf O Hf O O O O O O Hf Hf O O Hf O O O O O Hf O Hf O O O Hf O Hf O O O Hf Hf O O Hf O O O O O Mg O Mg V V O O Mg Mg O O O O O Mg O O Mg", "tags": "0111101011101010110111000111001100110100100001010011111111011110001000012122112121212112222112111121222122111121111221221211222222122112121121211111111111111111111", "positions_angstrom": [[6.169, 8.598, 8.734], [7.669, 5.105, 14.13], [9.853, 3.176, 10.002], [7.26, 0.592, 10.934], [7.582, 5.67, 12.646], [3.147, 6.063, 6.975], [1.852, 7.718, 11.388], [7.966, 6.501, 6.231], [5.373, 8.281, 10.143], [9.763, 7.626, 16.578], [6.608, 10.233, 14.377], [3.481, 0.656, 8.394], [4.372, 4.773, 13.519], [1.668, 5.991, 7.665], [6.18, 5.268, 11.853], [1.436, 3.488, 6.366], [10.259, 7.653, 12.972], [6.485, 7.977, 11.518], [7.749, 8.847, 8.925], [10.422, 0.624, 17.41], [3.442, 0.191, 11.284], [9.91, 8.398, 10.484], [9.06, 3.06, 6.711], [9.16, 4.525, 7.356], [2.323, 1.757, 8.582], [9.991, 4.165, 11.319], [4.752, 3.146, 13.614], [1.979, 6.181, 10.705], [2.502, 4.258, 5.353], [5.231, 5.897, 5.575], [8.664, 7.754, 9.672], [8.769, 5.179, 11.644], [0.892, 1.212, 9.104], [1.892, 6.64, 9.145], [4.692, 5.77, 12.256], [2.806, 2.206, 15.981], [6.396, 6.218, 6.719], [5.461, 4.643, 18.142], [6.425, 4.864, 7.656], [9.197, 1.808, 7.745], [0.378, 1.309, 14.435], [5.918, 7.503, 7.574], [6.14, 3.351, 7.079], [2.119, 2.193, 7.03], [5.834, 2.175, 8.148], [2.954, 2.52, 9.907], [3.899, 4.96, 6.002], [4.952, 7.449, 12.318], [10.445, 3.09, 5.771], [4.702, 3.563, 6.33], [3.977, 5.407, 18.204], [0.811, 9.977, 12.272], [0.791, 5.155, 11.006], [10.18, 3.278, 12.625], [3.456, 5.678, 11.168], [3.175, 1.765, 11.435], [4.436, 2.552, 12.15], [7.491, 7.071, 10.537], [7.493, 2.953, 6.196], [3.762, 2.455, 14.708], [8.895, 0.081, 13.398], [5.845, 0.992, 10.25], [0.354, 3.105, 18.004], [9.209, 6.753, 8.563], [0.376, 6.528, 6.744], [5.028, 0.92, 8.813], [8.768, 0.808, 10.147], [9.854, 1.72, 9.227], [5.696, 10.062, 8.313], [9.309, 6.097, 7.114], [1.32, 4.409, 7.725], [0.407, 8.542, 11.751], [7.346, 9.886, 21.632], [3.909, 0.366, 17.912], [2.092, 2.151, 23.398], [5.596, 3.522, 21.922], [2.26, 3.264, 19.833], [9.031, 8.841, 15.834], [3.848, 6.106, 23.025], [9.18, 5.884, 19.734], [2.096, 3.521, 21.925], [5.591, 9.822, 18.313], [9.095, 8.772, 21.925], [6.911, 0.708, 17.625], [5.598, 4.96, 23.449], [7.273, 1.93, 19.199], [0.318, 7.109, 19.366], [7.344, 7.36, 21.441], [0.348, 6.107, 23.025], [0.343, 7.359, 21.441], [9.096, 7.402, 23.398], [2.096, 6.001, 19.691], [2.132, 9.824, 17.844], [5.598, 10.211, 23.448], [2.097, 4.461, 18.274], [7.208, 8.686, 17.918], [9.241, 8.463, 19.794], [9.094, 3.197, 19.821], [2.093, 7.401, 23.4], [8.767, 6.667, 17.438], [2.095, 8.771, 21.926], [7.348, 6.107, 23.024], [3.84, 7.359, 21.442], [5.557, 0.768, 19.777], [0.346, 0.858, 23.023], [0.346, 9.885, 21.635], [0.038, 1.633, 19.37], [6.403, 5.733, 18.857], [1.562, 3.242, 15.664], [10.491, 6.644, 15.482], [0.342, 2.109, 21.439], [9.35, 4.049, 16.076], [0.55, 5.617, 17.865], [9.282, 4.551, 18.166], [7.604, 7.289, 19.275], [9.096, 10.21, 23.448], [3.839, 2.109, 21.439], [7.376, 3.753, 15.595], [0.348, 4.636, 21.635], [2.096, 10.21, 23.449], [1.9, 0.705, 19.301], [5.593, 2.152, 23.394], [6.219, 2.767, 14.172], [3.706, 7.22, 19.325], [2.099, 4.959, 23.45], [3.846, 0.858, 23.023], [9.093, 2.152, 23.394], [3.846, 4.636, 21.635], [5.594, 7.402, 23.396], [9.096, 3.523, 21.923], [7.333, 1.606, 12.188], [7.347, 0.859, 23.021], [3.845, 9.885, 21.635], [8.829, 0.663, 19.418], [3.721, 8.435, 17.737], [5.595, 8.773, 21.924], [3.768, 1.804, 19.308], [7.341, 2.111, 21.438], [5.363, 3.344, 19.239], [10.248, 2.164, 16.051], [9.097, 4.961, 23.448], [7.67, 3.324, 17.747], [7.347, 4.638, 21.633], [5.506, 8.343, 19.802], [2.072, 8.549, 19.687], [8.195, 8.811, 14.061], [2.353, 0.618, 16.011], [3.704, 8.832, 11.252], [0.982, 7.015, 14.147], [7.539, 0.989, 13.88], [7.074, 9.542, 11.555], [5.727, 4.389, 16.578], [10.463, 1.283, 12.542], [1.614, 10.336, 14.216], [8.288, 1.853, 15.301], [1.91, 2.083, 12.365], [3.28, 2.799, 17.445], [7.395, 7.353, 12.885], [0.457, 8.297, 17.544], [8.627, 10.08, 17.59], [1.69, 5.605, 13.632], [1.969, 8.35, 14.436], [1.375, 3.53, 13.644]]}, "run_times": ["melt and quench of 2 cells with the learned potential PET-MAD, 64 runs (163 atoms): 3,228 to 6,364 s each on 4 vCPUs (AMD EPYC, Intel Xeon).", "r²SCAN relaxation, 128 runs (163 atoms): 107 to 753 s each on 16 vCPUs (AMD EPYC, Intel Xeon).", "HSE06 single point, 4 runs (163 atoms): 547 to 902 s each on 16 vCPUs (AMD EPYC, Intel Xeon)."]}